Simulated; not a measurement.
{"formula": "Zn3SnS2F6", "space_group": "P-3m1", "property": "relaxed structure and formation energy", "method": {"name": "r²SCAN", "program": "dft", "known_error": "On oxides and halides in our tests, it missed measured formation enthalpies by 0.07 eV per atom and volumes by 1% on average. Its competing phases and elements may have used any of our builds. Put on one zero, their energies agreed within 0.13 meV per atom in nine of ten, but about one magnetic run in fifty ended in another state."}, "notes": ["A learned potential took the relaxation's first steps, and DFT finished it. No distortion of lower symmetry was looked for, except any that an order of spins or orbitals brings, so the crystal may be unstable against one.", "The values with spin–orbit coupling rest on a further run, with no atom moved. All the others leave it out.", "The hull is built from a list of measured and predicted phases of these elements, in the same method. Most of those were relaxed by a learned potential and then loosely by DFT, which in a few left the potential's cell as it was.", "Our list of phases has no other structure of this formula, so none was compared.", "The gap of a halide in r²SCAN is typically 25 to 35% too narrow, by our tests."], "values": {"formation_energy_eV_per_atom": -2.045, "energy_above_hull_meV_per_atom": 75, "cohesive_energy_eV_per_atom": 3.62, "band_gap_eV": 3.72, "gap_is_direct": false, "least_direct_gap_eV": 3.91, "density_g_per_cm3": 4.52, "volume_Å3_per_atom": 15.1, "magnetic_order": "none", "formation_energy_with_spin_orbit_eV_per_atom": -2.043, "band_gap_with_spin_orbit_eV": 3.73, "least_direct_gap_with_spin_orbit_eV": 3.92, "dimensions_of_bonding": 3, "is_polar": false, "nearest_neighbours_Å": {"Sn–F": 1.99, "Zn–S": 2.21}, "neighbours": {"Zn": "2 S at 2.21 Å and 4 F at 2.41 Å", "Sn": "6 F at 1.99 Å [SnF₆ octahedron]", "S": "3 Zn at 2.21 Å", "F": "1 Sn at 1.99 Å and 2 Zn at 2.41 Å"}, "shortest_distances_of_other_pairs_Å": {"Zn–Zn": 3.31}, "lowest_mixture_of_other_formulas": [{"formula": "ZnSnF6", "space_group": "R-3", "share_of_atoms": 0.667, "formation_energy_eV_per_atom": -2.689, "structure_is_from": "the Materials Project"}, {"formula": "ZnS", "space_group": "F-43m", "share_of_atoms": 0.333, "formation_energy_eV_per_atom": -0.982, "structure_is_from": "the Materials Project"}], "energy_above_that_mixture_meV_per_atom": 75}, "structure": {"cell": {"a": 6.618, "c": 4.778}, "sites": [["Zn", "3e", 0.5, 0, 0], ["Sn", "1b", 0, 0, 0.5], ["S", "2d", "1/3", "2/3", 0.2345], ["F", "6i", 0.1413, 0.8587, 0.741]], "relaxed_in": "r²SCAN", "before_relaxation": {"source": "a calculated one from the Alexandria database", "space_group": "P-3m1", "cell": {"a": 6.718, "c": 4.984}, "sites": [["Zn", "3e", 0.5, 0, 0], ["Sn", "1b", 0, 0, 0.5], ["S", "2d", "1/3", "2/3", 0.2207], ["F", "6i", 0.1419, 0.8581, 0.734]]}}, "notes_on_the_results": {"notes": ["Through its 2 S and 4 F, Zn shares edges with 4 Zn, and corners with 4 Sn. Through its 6 F, Sn shares corners with 12 Zn.", "The formation energy is relative to hcp Zn, grey Sn, orthorhombic S₈ and F₂ molecules.", "No moments survive from a start with parallel spins.", "The band gap is indirect, from a point near k = (0.28, 0.19, 0) to Γ. The least direct gap lies at Γ. Here k is in the reciprocal axes of the conventional cell."]}, "run_times": {"relaxation_and_ground_state": ["The learned potential PET-MAD, first guess at the structure, which DFT may not use (12 atoms): 13 s on 4 vCPUs (AMD EPYC).", "r²SCAN single point, 2 runs (12 atoms): 6 s (36 k-points) and 9 s (60 k-points, spin-polarised) on 4 vCPUs (AMD EPYC).", "r²SCAN relaxation (12 atoms, 60 k-points, 6 steps): 11 s on 4 vCPUs (AMD EPYC).", "r²SCAN relaxation (12 atoms, 243 k-points, 2 steps): 7 s on 16 vCPUs (AMD EPYC).", "r²SCAN single point with band energies, 2 runs (12 atoms, 60 k-points): 7 s (bands at 15 k-points) and 12 s (bands at 69 k-points) on 4 vCPUs (AMD EPYC).", "r²SCAN+SOC single point with band energies (12 atoms, 36 k-points, bands at 10 k-points): 13 s on 4 vCPUs (AMD EPYC).", "Together these used 6.6 vCPU-minutes."]}}